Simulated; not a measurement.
{"material": "amorphous Sc₀.₉Y₀.₁O₁.₅ on 4H-SiC", "family": "amorphous insulators on GaN and silicon carbide", "design": {"channel": "4H-SiC", "host": "Sc", "guest": "Y", "share": 0.1, "nitrogen": 0}, "what": "band alignment of amorphous Sc₀.₉Y₀.₁O₁.₅ on 4H-SiC(0001)", "method": "The line-up is the mean of 6 stacks in r²SCAN, and the insulator's edges are the median of 6 vibrating cells in dielectric-dependent PBE0. All were quenched with the learned potential PET-MAD. The channel's edges are HSE06's, with spin–orbit coupling. The code is our DFT code, but for the channel's lattice and spin–orbit shift and the permittivity, which are VASP's. The interfaces are abrupt, with no interlayer. A stack has a gap if r²SCAN gives it over 0.3 eV at its one k-point. The others are averaged in, and the barriers are unsound if they are the majority. VASP is version 6.6.1, in our patched build r9 for the channel, and our patched build r10 for the permittivity. Stacks and cells of the glass are tested by their structures, with limits of our own, and those that fail are left out of the means. A stack fails if no chain of bonds leads through its insulator, if it holds a molecule of N₂, or if it partly crystallised. A cell of the glass fails for either of the last two reasons, and also counts as partly crystallised if neighbouring cations' bond-order vectors q₆ overlap by over 0.5 on average. One with a bond between two anions is also run in r²SCAN on 2×2×2 k-points, and fails unless it has a gap of at least 0.5 eV there. Any that fail several tests are counted under only one. The method's own check against measurements was made without these tests. PET-MAD gives forces in two ways, as the gradient of its energy and by a quicker direct prediction, which needn't agree with it. The glass alone was quenched with the gradient. The stacks, and the glasses in the method's own check against measurements, were quenched with the direct forces. On average, the middles of the stacks' films are 86% as dense as the glass. The optical permittivity is from r²SCAN in VASP.", "check_against_measurements": {"summary": "Barriers for holes were compared with 18 photoemission values from three groups, mostly of simple oxides on GaN. A change of insulator within one group's values was 0.63 eV off, against 1.03 eV for predicting no change, but among the metal oxides alone it was hardly better than predicting no change. Barriers for electrons failed the same check (1.6 eV off, no better than no change), and oxynitrides, the interface's own dipole and the other properties are unchecked.", "properties": {"barrier for holes": {"bar": "missed, with an error in a change of 0.63 eV, where 0.5 was allowed and predicting no change gives 1.03", "least_change_taken_as_resolved": "0.65 eV"}}, "failed": {"barrier for electrons": "an error in a change of 1.63 eV, against a bar of 0.50 and 1.60 for predicting no change"}}, "known_limit": "Against 12 measured cases on GaN and SiC, ten of this method's conduction edges were within about 0.8 eV, as often high as low. MgO's was about 3 eV too low, and that of an oxide of Al and Ti 1.5 eV too high. So a change in the barrier for electrons between insulators was no better than predicting none.", "caveats": ["By our own rule, a cell is partly crystallised if its cations' strongest Bragg peak is over half a perfect crystal's. Glassy ones have 0.15 to 0.4 of it, and some lie between.", "The hybrid's gaps of these glasses can miss those of real films by about 2 eV either way. Silica's is 9.9 eV against a measured 8.9 (Afanas'ev and Stesmans, 2000), and MgO's barriers on GaN are 2.3 eV for holes and 0.1 for electrons, against a measured 1.2 and 2.8 (Supardan and colleagues, 2019)."], "percent_of_stacks_with_a_gap": null, "channel_gap_ev": 3.137, "values": {"electron_barrier_ev": null, "hole_barrier_ev": null, "insulator_gap_ev": 5.84, "density_g_cm3": 3.892, "optical_permittivity": 4.216}, "standard_errors_of_sampling": {"electron_barrier_ev": null, "hole_barrier_ev": null, "insulator_gap_ev": 0.062, "density_g_cm3": 0.016, "optical_permittivity": 0.02}, "tests_of_the_structures": {"stacks": {"calculated": 10, "passed": 6, "partly_crystallised": 4}, "cells_of_the_glass": {"calculated": 6, "passed": 6}}, "definitions": "The barrier for holes is the channel's valence edge less the insulator's, and that for electrons is the insulator's conduction edge less the channel's. By our own rule, the glass's valence edge passes over one filled level for every 20 anions, which in oxides usually puts it 0.2 to 0.7 eV under the highest, and with nitrogen can put it further. Its conduction edge passes over up to as many empty levels that are spread over fewer than ten atoms.", "notes_on_the_results": {"why_null": "Values of percent_of_stacks_with_a_gap, electron_barrier_ev and hole_barrier_ev that aren't known to be sound are left out."}, "run_times": ["r²SCAN and HSE06 on the channel's crystal in our DFT code (8 atoms): 8 s on 16 vCPUs (Intel Xeon).", "melt and quench of the insulator on the channel with PET-MAD, 10 runs (280 atoms): 1,102 to 3,342 s each on 16 vCPUs (AMD EPYC).", "r²SCAN relaxation of the stack in our DFT code, 10 runs (376 atoms): 159 to 550 s each on 16 vCPUs (AMD EPYC, Intel Xeon).", "melt, quench and vibrations of the glass with PET-MAD, on its energy's gradient, 6 runs (105 atoms): 3,135 to 3,228 s each on 4 vCPUs (AMD EPYC).", "r²SCAN relaxation of the glass in our DFT code, 6 runs (105 atoms): 88 to 279 s each on 16 vCPUs (AMD EPYC, Intel Xeon).", "levels of the glass in our DFT code, once with HSE06 and twice with dielectric-dependent PBE0, 6 runs (105 atoms): 255 to 567 s each on 16 vCPUs (AMD EPYC, Intel Xeon)."]}